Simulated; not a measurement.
{"formula": "Mg4In7Sn", "space_group": "P-1", "property": "Mössbauer parameters", "of": {"nucleus": "119Sn"}, "method": {"name": "r²SCAN", "program": "dft", "known_error": "In our tests its isomer shifts missed 27 measured ones by 0.12 mm/s on average, and its splittings were typically a quarter off, and too large for tin(II)."}, "notes": ["The parameters are for atoms at rest. Velocities are for the γ ray of 23.87 keV. The splitting has the sign of eQVzz, for the excited level's tabulated quadrupole moment Q of −132 mb (Stone, IAEA, INDC(NDS)-0833, 2021).", "The isomer shift is against CaSnO₃ or SnO₂, from the density at the nucleus by a straight line that is fitted to the measured shifts of 27 sites. How well it ranks similar crystals hasn't been tested.", "Spin–orbit coupling is left out, which can move the gradients at and beside In and Sn. In our tests it moved some heavy elements' by next to nothing, and Bi's in Bi₂Se₃ by over half.", "The remaining notes are on the crystal's structure and ground state.", "The crystal's structure is within 0.1 Å of space group C2/m."], "values": {"sites": {"Sn": {"isomer_shift_mm_per_s": 2.69, "quadrupole_splitting_mm_per_s": -0.79, "Vzz_1e21_V_per_m2": 9.53, "asymmetry": 0.03, "Vzz_axis": "at 88° to its shortest bond (to Mg)"}}}, "structure": {"cell": {"a": 4.458, "b": 5.594, "c": 12.868, "alpha": 81.42, "beta": 80.2, "gamma": 66.47}, "sites": [["Mg", "2i", 0.3379, 0.6568, 0.6678], ["Mg", "2i", 0.3395, 0.4046, 0.9173], ["In", "1a", 0, 0, 0], ["In", "2i", 0.0062, 0.2369, 0.7541], ["In", "2i", 0.3221, 0.1906, 0.1629], ["In", "2i", 0.331, 0.9256, 0.4118], ["Sn", "1g", 0, 0.5, 0.5]], "relaxed_in": "r²SCAN", "starting_structure": "a calculated one from the Alexandria database"}, "ground_state": {"method": "r²SCAN", "program": "dft", "energy_above_hull_meV_per_atom": 62, "magnetic_order": "none"}, "notes_on_the_results": {"notes": ["By Löwdin's projections, Sn's valence shell holds 1.62 s and 2.67 p electrons, of which the p orbital along the axis of Vzz holds 0.73 electrons, and the two across it 0.97 each on average. These counts move charge from anions to cations, so they compare only between sites with like neighbours, and to about 0.03 electron. In our tests such counts followed large changes of a gradient, but not always those of about 10%. In a few test crystals an s electron was worth about +3.6 mm/s of shift, and a p electron −0.4."]}, "run_times": {"this_property": ["r²SCAN single point with electric field gradients, 2 runs (12 atoms): 17 s (324 k-points) and 26 s (672 k-points) on 16 vCPUs (AMD EPYC).", "r²SCAN single point (12 atoms, 352 k-points): 29 s on 16 vCPUs (AMD EPYC).", "Together these used 19 vCPU-minutes."]}}